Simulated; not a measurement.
{"material": "In₀.₁₈₇₅Al₀.₆₂₅Ga₀.₁₈₇₅N/Al₀.₅₆₂₅Ga₀.₄₃₇₅N on GaN(10−10)", "family": "junctions of wurtzite nitrides and oxides", "design": {"substrate": "GaN", "face": "10-10", "first": "In0.1875Al0.625Ga0.1875N", "second": "Al0.5625Ga0.4375N"}, "junction": "In₀.₁₈₇₅Al₀.₆₂₅Ga₀.₁₈₇₅N/Al₀.₅₆₂₅Ga₀.₄₃₇₅N on GaN(10−10)", "substrate": "GaN", "face": "10-10", "method": "VASP. Each layer is strained to the substrate's lattice and relaxed in r²SCAN+rVV10. Its band edges are HSE06's, plus the shift that spin–orbit coupling gives the valence edge in r²SCAN. A superlattice of the two, relaxed in r²SCAN, lines them up. An alloy's conduction edge is the centre of its lowest unfolded valley.", "check_against_measurements": {"summary": "Against ten measured wurtzite junctions, all with GaN or ZnO as one side, changes in the barrier for holes were worse than predicting none. That comes from ScAlN on GaN, which missed a second-hand value (Jin et al., 2020, as quoted by Lonergan et al., 2026) by 0.79 eV. Our DFT code gives the same barrier within 0.01, and the cause is unchecked. Scandium was left out of these rules after that was seen. The other nine missed by 0.07 on average, where their measured barriers average only 0.11 and none is over 0.25, so they miss the bar too. Of four barriers for electrons, two came out at about half the measured value, and one at over twice it. Larger barriers are unchecked, and the gaps weren't scored.", "properties": {"barrier for electrons": {"bar": "missed, with only four measured junctions against the six needed, which were 0.18 eV off on barriers that average 0.33", "least_change_taken_as_resolved": "0.35 eV"}, "barrier for holes": {"bar": "missed, with an error in a change of 0.25 eV, or 0.09 without one junction with scandium, where predicting no change has 0.17 and the bar is half of that", "least_change_taken_as_resolved": "0.35 eV"}}, "failed": {"barrier for holes, counting one junction with scandium, which was then left out of the family": "an error in a change of 0.25 eV, against a bar of 0.09 and 0.17 for predicting no change"}}, "limits": "The atoms are at rest and the interfaces abrupt. Each layer is taken as coherent and uniform, whether or not it could be grown so. This method's gaps are mostly too small, by up to about 0.3 eV in cubic III–V compounds, 0.5 in cubic II–VI ones and 0.9 in ZnO, so it can close a narrow gap that is really open. An alloy's small cell can split its top valence bands without any strain, which lifts its valence edge. The small cell also mixes the valleys, so the conduction edge can lie 0.3 eV above the cell's lowest level, and is then uncertain by about 0.1. ", "definition": "A barrier is the step in energy that a carrier meets in passing from the first layer into the second, as the mean of the superlattice's two interfaces. For electrons it is the second layer's conduction edge less the first's, and for holes the first layer's valence edge less the second's.", "barriers_eV": {"HSE06": {"electrons": 0.436, "holes": 0.038}, "HSE06 with spin–orbit coupling": {"electrons": 0.436, "holes": 0.042}}, "alignment_as_calculated": "of type I, with both carriers in the first layer, though its smaller barrier is near enough to zero for the method's error to change the type", "first_layer": {"material": "In0.1875Al0.625Ga0.1875N", "cell": "one special quasirandom structure of 32 atoms", "unstrained_a_by_Vegards_law_A": 3.199, "mean_strain_in_plane_percent": 0.05, "strain_along_growth_axis_percent": 0.01, "mean_tensile_stress_in_plane_GPa": -0.4, "mean_bond_lengths_A": {"Al–N": 1.91, "Ga–N": 1.955, "In–N": 2.099}, "band_gap_eV": {"HSE06": 3.644, "HSE06 with spin–orbit coupling": 3.64}, "HSE06_valleys_above_conduction_edge_eV": {"Γ": [0.0], "U": [1.87, 1.83, 1.82], "K": [2.36], "M": [2.7, 2.77, 2.65]}, "r2SCAN_splitting_of_top_two_valence_bands_by_strain_and_the_cells_low_symmetry_eV": 0.021, "structure_before_relaxing": {"cell_A": [[10.362, 0.0, 0.0], [0.0, 6.364, 0.0], [0.0, -3.182, 5.539]], "symbols": ["In", "N", "Ga", "N", "Ga", "N", "In", "N", "Al", "N", "Al", "N", "Al", "N", "Al", "N", "Al", "N", "Al", "N", "Al", "N", "Al", "N", "Al", "N", "In", "N", "Al", "N", "Ga", "N"], "positions_A": [[1.295, 0.0, 1.846], [3.238, 0.0, 1.846], [3.886, 1.591, 0.923], [0.648, 1.591, 0.923], [1.295, -1.591, 4.616], [3.238, -1.591, 4.616], [3.886, 0.0, 3.693], [0.648, 0.0, 3.693], [1.295, 3.182, 1.846], [3.238, 3.182, 1.846], [3.886, 4.773, 0.923], [0.648, 4.773, 0.923], [1.295, 1.591, 4.616], [3.238, 1.591, 4.616], [3.886, 3.182, 3.693], [0.648, 3.182, 3.693], [6.476, 0.0, 1.846], [8.419, 0.0, 1.846], [9.067, 1.591, 0.923], [5.829, 1.591, 0.923], [6.476, -1.591, 4.616], [8.419, -1.591, 4.616], [9.067, 0.0, 3.693], [5.829, 0.0, 3.693], [6.476, 3.182, 1.846], [8.419, 3.182, 1.846], [9.067, 4.773, 0.923], [5.829, 4.773, 0.923], [6.476, 1.591, 4.616], [8.419, 1.591, 4.616], [9.067, 3.182, 3.693], [5.829, 3.182, 3.693]]}, "structure_after_relaxing": {"cell_A": [[10.362, 0.0, 0.0], [0.0, 6.364, 0.0], [0.0, -3.182, 5.541]], "symbols": ["In", "N", "Ga", "N", "Ga", "N", "In", "N", "Al", "N", "Al", "N", "Al", "N", "Al", "N", "Al", "N", "Al", "N", "Al", "N", "Al", "N", "Al", "N", "In", "N", "Al", "N", "Ga", "N"], "positions_A": [[1.298, 0.04, 1.86], [3.405, -0.034, 1.725], [3.939, 1.595, 0.901], [0.528, 1.747, 0.909], [1.214, -1.585, 4.642], [3.173, -1.726, 4.664], [3.944, -0.017, 3.731], [0.545, 0.055, 3.83], [1.329, 3.176, 1.844], [3.271, 3.203, 1.869], [3.918, 4.76, 0.899], [0.792, 4.649, 0.859], [1.298, 1.601, 4.623], [3.204, 1.704, 4.683], [3.867, 3.176, 3.708], [0.675, 3.146, 3.659], [6.488, 0.007, 1.832], [8.39, 0.116, 1.906], [8.993, 1.613, 0.934], [5.903, 1.592, 0.895], [6.518, -1.614, 4.612], [8.425, -1.576, 4.638], [8.985, 0.018, 3.704], [6.056, -0.016, 3.692], [6.418, 3.168, 1.859], [8.291, 3.058, 1.899], [9.046, 4.743, 0.916], [5.863, 4.762, 0.903], [6.469, 1.607, 4.597], [8.334, 1.585, 4.494], [9.051, 3.171, 3.676], [5.799, 3.188, 3.698]]}}, "second_layer": {"material": "Al0.5625Ga0.4375N", "cell": "one special quasirandom structure of 32 atoms", "unstrained_a_by_Vegards_law_A": 3.137, "mean_strain_in_plane_percent": 1.89, "strain_along_growth_axis_percent": -1.1, "mean_tensile_stress_in_plane_GPa": 7.5, "mean_bond_lengths_A": {"Al–N": 1.909, "Ga–N": 1.96}, "band_gap_eV": {"HSE06": 4.117, "HSE06 with spin–orbit coupling": 4.117}, "HSE06_valleys_above_conduction_edge_eV": {"Γ": [0.0], "U": [1.51, 1.43, 1.51], "K": [1.95], "M": [2.57, 2.23, 2.56]}, "r2SCAN_splitting_of_top_two_valence_bands_by_strain_and_the_cells_low_symmetry_eV": 0.139, "structure_before_relaxing": {"cell_A": [[10.362, 0.0, 0.0], [0.0, 6.364, 0.0], [0.0, -3.182, 5.373]], "symbols": ["Al", "N", "Al", "N", "Ga", "N", "Al", "N", "Al", "N", "Ga", "N", "Ga", "N", "Al", "N", "Ga", "N", "Al", "N", "Al", "N", "Ga", "N", "Al", "N", "Ga", "N", "Al", "N", "Ga", "N"], "positions_A": [[1.295, 0.0, 1.791], [3.238, 0.0, 1.791], [3.886, 1.591, 0.895], [0.648, 1.591, 0.895], [1.295, -1.591, 4.477], [3.238, -1.591, 4.477], [3.886, 0.0, 3.582], [0.648, 0.0, 3.582], [1.295, 3.182, 1.791], [3.238, 3.182, 1.791], [3.886, 4.773, 0.895], [0.648, 4.773, 0.895], [1.295, 1.591, 4.477], [3.238, 1.591, 4.477], [3.886, 3.182, 3.582], [0.648, 3.182, 3.582], [6.476, 0.0, 1.791], [8.419, 0.0, 1.791], [9.067, 1.591, 0.895], [5.829, 1.591, 0.895], [6.476, -1.591, 4.477], [8.419, -1.591, 4.477], [9.067, 0.0, 3.582], [5.829, 0.0, 3.582], [6.476, 3.182, 1.791], [8.419, 3.182, 1.791], [9.067, 4.773, 0.895], [5.829, 4.773, 0.895], [6.476, 1.591, 4.477], [8.419, 1.591, 4.477], [9.067, 3.182, 3.582], [5.829, 3.182, 3.582]]}, "structure_after_relaxing": {"cell_A": [[10.362, 0.0, 0.0], [0.0, 6.364, 0.0], [0.0, -3.182, 5.374]], "symbols": ["Al", "N", "Al", "N", "Ga", "N", "Al", "N", "Al", "N", "Ga", "N", "Ga", "N", "Al", "N", "Ga", "N", "Al", "N", "Al", "N", "Ga", "N", "Al", "N", "Ga", "N", "Al", "N", "Ga", "N"], "positions_A": [[1.299, 0.01, 1.784], [3.228, 0.039, 1.798], [3.882, 1.594, 0.902], [0.634, 1.594, 0.942], [1.32, -1.591, 4.478], [3.307, -1.593, 4.463], [3.893, -0.001, 3.58], [0.669, -0.001, 3.56], [1.301, 3.174, 1.786], [3.223, 3.143, 1.801], [3.886, 4.77, 0.909], [0.698, 4.771, 0.947], [1.322, 1.594, 4.471], [3.296, 1.593, 4.425], [3.902, 3.183, 3.578], [0.66, 3.185, 3.558], [6.47, 0.009, 1.786], [8.439, 0.036, 1.756], [9.063, 1.597, 0.895], [5.797, 1.628, 0.892], [6.444, -1.59, 4.479], [8.373, -1.591, 4.507], [9.058, -0.002, 3.593], [5.812, -0.001, 3.628], [6.462, 3.173, 1.79], [8.38, 3.142, 1.757], [9.067, 4.765, 0.901], [5.861, 4.738, 0.896], [6.445, 1.59, 4.47], [8.36, 1.589, 4.467], [9.047, 3.182, 3.587], [5.832, 3.183, 3.591]]}}, "superlattice_before_relaxing": {"cell_A": [[10.362, 0.0, 0.0], [0.0, 6.364, 0.0], [0.0, 0.0, 21.83]], "symbols": ["In", "N", "Ga", "N", "Ga", "N", "In", "N", "Al", "N", "Al", "N", "Al", "N", "Al", "N", "Al", "N", "Al", "N", "Al", "N", "Al", "N", "Al", "N", "In", "N", "Al", "N", "Ga", "N", "In", "N", "Ga", "N", "Ga", "N", "In", "N", "Al", "N", "Al", "N", "Al", "N", "Al", "N", "Al", "N", "Al", "N", "Al", "N", "Al", "N", "Al", "N", "In", "N", "Al", "N", "Ga", "N", "Al", "N", "Al", "N", "Ga", "N", "Al", "N", "Al", "N", "Ga", "N", "Ga", "N", "Al", "N", "Ga", "N", "Al", "N", "Al", "N", "Ga", "N", "Al", "N", "Ga", "N", "Al", "N", "Ga", "N", "Al", "N", "Al", "N", "Ga", "N", "Al", "N", "Al", "N", "Ga", "N", "Ga", "N", "Al", "N", "Ga", "N", "Al", "N", "Al", "N", "Ga", "N", "Al", "N", "Ga", "N", "Al", "N", "Ga", "N"], "positions_A": [[1.298, 0.04, 1.86], [3.405, 6.33, 1.725], [3.939, 1.595, 0.901], [0.528, 1.747, 0.909], [1.214, 4.779, 4.642], [3.173, 4.638, 4.664], [3.944, 6.347, 3.731], [0.545, 0.055, 3.83], [1.329, 3.176, 1.844], [3.271, 3.203, 1.869], [3.918, 4.76, 0.899], [0.792, 4.649, 0.859], [1.298, 1.601, 4.623], [3.204, 1.704, 4.683], [3.867, 3.176, 3.708], [0.675, 3.146, 3.659], [6.488, 0.007, 1.832], [8.39, 0.116, 1.906], [8.993, 1.613, 0.934], [5.903, 1.592, 0.895], [6.518, 4.75, 4.612], [8.425, 4.788, 4.638], [8.985, 0.018, 3.704], [6.056, 6.348, 3.692], [6.418, 3.168, 1.859], [8.291, 3.058, 1.899], [9.046, 4.743, 0.916], [5.863, 4.762, 0.903], [6.469, 1.607, 4.597], [8.334, 1.585, 4.494], [9.051, 3.171, 3.676], [5.799, 3.188, 3.698], [1.298, 3.222, 7.401], [3.405, 3.148, 7.266], [3.939, 4.777, 6.442], [0.528, 4.929, 6.451], [1.214, 1.597, 10.183], [3.173, 1.456, 10.205], [3.944, 3.165, 9.272], [0.545, 3.237, 9.372], [1.329, 6.358, 7.386], [3.271, 0.021, 7.411], [3.918, 1.578, 6.441], [0.792, 1.467, 6.4], [1.298, 4.783, 10.164], [3.204, 4.886, 10.224], [3.867, 6.358, 9.249], [0.675, 6.328, 9.201], [6.488, 3.189, 7.374], [8.39, 3.298, 7.447], [8.993, 4.795, 6.476], [5.903, 4.774, 6.436], [6.518, 1.568, 10.154], [8.425, 1.606, 10.179], [8.985, 3.2, 9.245], [6.056, 3.166, 9.233], [6.418, 6.35, 7.4], [8.291, 6.24, 7.44], [9.046, 1.561, 6.457], [5.863, 1.58, 6.445], [6.469, 4.789, 10.138], [8.334, 4.767, 10.035], [9.051, 6.353, 9.217], [5.799, 0.006, 9.239], [1.299, 0.01, 12.867], [3.228, 0.039, 12.88], [3.882, 1.594, 11.985], [0.634, 1.594, 12.025], [1.32, 4.773, 15.56], [3.307, 4.771, 15.546], [3.893, 6.363, 14.662], [0.669, 6.363, 14.643], [1.301, 3.174, 12.869], [3.223, 3.143, 12.884], [3.886, 4.77, 11.992], [0.698, 4.771, 12.029], [1.322, 1.594, 15.553], [3.296, 1.593, 15.507], [3.902, 3.183, 14.66], [0.66, 3.185, 14.641], [6.47, 0.009, 12.868], [8.439, 0.036, 12.839], [9.063, 1.597, 11.978], [5.797, 1.628, 11.974], [6.444, 4.774, 15.562], [8.373, 4.773, 15.59], [9.058, 6.362, 14.676], [5.812, 6.363, 14.711], [6.462, 3.173, 12.873], [8.38, 3.142, 12.84], [9.067, 4.765, 11.984], [5.861, 4.738, 11.979], [6.445, 1.59, 15.553], [8.36, 1.589, 15.55], [9.047, 3.182, 14.67], [5.832, 3.183, 14.674], [1.299, 3.192, 18.24], [3.228, 3.221, 18.254], [3.882, 4.776, 17.358], [0.634, 4.776, 17.399], [1.32, 1.591, 20.934], [3.307, 1.589, 20.92], [3.893, 3.181, 20.036], [0.669, 3.181, 20.017], [1.301, 6.356, 18.242], [3.223, 6.325, 18.258], [3.886, 1.588, 17.366], [0.698, 1.589, 17.403], [1.322, 4.776, 20.927], [3.296, 4.775, 20.881], [3.902, 0.001, 20.034], [0.66, 0.003, 20.014], [6.47, 3.191, 18.242], [8.439, 3.218, 18.212], [9.063, 4.779, 17.351], [5.797, 4.81, 17.348], [6.444, 1.592, 20.935], [8.373, 1.591, 20.963], [9.058, 3.18, 20.049], [5.812, 3.181, 20.085], [6.462, 6.355, 18.246], [8.38, 6.324, 18.214], [9.067, 1.583, 17.357], [5.861, 1.556, 17.352], [6.445, 4.772, 20.927], [8.36, 4.771, 20.924], [9.047, 0.0, 20.043], [5.832, 0.001, 20.047]]}, "superlattice_after_relaxing": {"cell_A": [[10.362, 0.0, 0.0], [0.0, 6.364, 0.0], [0.0, 0.0, 21.83]], "symbols": ["In", "N", "Ga", "N", "Ga", "N", "In", "N", "Al", "N", "Al", "N", "Al", "N", "Al", "N", "Al", "N", "Al", "N", "Al", "N", "Al", "N", "Al", "N", "In", "N", "Al", "N", "Ga", "N", "In", "N", "Ga", "N", "Ga", "N", "In", "N", "Al", "N", "Al", "N", "Al", "N", "Al", "N", "Al", "N", "Al", "N", "Al", "N", "Al", "N", "Al", "N", "In", "N", "Al", "N", "Ga", "N", "Al", "N", "Al", "N", "Ga", "N", "Al", "N", "Al", "N", "Ga", "N", "Ga", "N", "Al", "N", "Ga", "N", "Al", "N", "Al", "N", "Ga", "N", "Al", "N", "Ga", "N", "Al", "N", "Ga", "N", "Al", "N", "Al", "N", "Ga", "N", "Al", "N", "Al", "N", "Ga", "N", "Ga", "N", "Al", "N", "Ga", "N", "Al", "N", "Al", "N", "Ga", "N", "Al", "N", "Ga", "N", "Al", "N", "Ga", "N"], "positions_A": [[1.294, 0.04, 1.851], [3.403, 6.336, 1.669], [3.956, 1.627, 0.884], [0.555, 1.76, 0.89], [1.232, 4.775, 4.653], [3.193, 4.647, 4.665], [3.945, 6.352, 3.695], [0.568, 0.054, 3.838], [1.344, 3.168, 1.866], [3.283, 3.206, 1.889], [3.951, 4.736, 0.904], [0.788, 4.628, 0.886], [1.313, 1.601, 4.639], [3.219, 1.7, 4.687], [3.884, 3.176, 3.723], [0.688, 3.142, 3.676], [6.51, 0.012, 1.868], [8.416, 0.119, 1.932], [9.009, 1.619, 0.961], [5.912, 1.594, 0.957], [6.528, 4.753, 4.63], [8.438, 4.79, 4.659], [9.006, 0.018, 3.728], [6.061, 6.35, 3.715], [6.438, 3.168, 1.901], [8.312, 3.062, 1.925], [9.04, 4.745, 0.917], [5.886, 4.765, 0.965], [6.482, 1.605, 4.617], [8.35, 1.582, 4.523], [9.064, 3.171, 3.701], [5.816, 3.188, 3.728], [1.307, 3.218, 7.444], [3.416, 3.146, 7.286], [3.946, 4.776, 6.451], [0.546, 4.918, 6.464], [1.244, 1.554, 10.198], [3.206, 1.444, 10.243], [3.95, 3.173, 9.305], [0.551, 3.216, 9.43], [1.339, 6.356, 7.388], [3.28, 0.026, 7.409], [3.93, 1.58, 6.447], [0.801, 1.472, 6.416], [1.243, 4.806, 10.19], [3.138, 4.907, 10.176], [3.871, 6.363, 9.242], [0.666, 6.328, 9.188], [6.499, 3.194, 7.377], [8.405, 3.309, 7.48], [9.01, 4.793, 6.493], [5.911, 4.773, 6.445], [6.502, 1.568, 10.133], [8.417, 1.599, 10.16], [8.992, 3.201, 9.284], [6.069, 3.178, 9.224], [6.427, 6.346, 7.401], [8.298, 6.227, 7.463], [9.053, 1.561, 6.493], [5.877, 1.581, 6.458], [6.503, 4.79, 10.127], [8.394, 4.762, 10.16], [9.05, 6.34, 9.241], [5.81, -0.005, 9.23], [1.287, 0.007, 12.874], [3.214, 0.037, 12.92], [3.859, 1.564, 11.998], [0.606, 1.579, 12.043], [1.305, 4.773, 15.55], [3.297, 4.767, 15.545], [3.886, 6.361, 14.677], [0.65, 6.361, 14.64], [1.284, 3.179, 12.846], [3.212, 3.143, 12.865], [3.849, 4.798, 11.988], [0.695, 4.79, 11.997], [1.309, 1.593, 15.536], [3.286, 1.596, 15.506], [3.888, 3.184, 14.648], [0.647, 3.187, 14.622], [6.449, 0.003, 12.833], [8.416, 0.035, 12.815], [9.048, 1.593, 11.953], [5.785, 1.626, 11.912], [6.434, 4.771, 15.547], [8.36, 4.772, 15.571], [9.039, 6.362, 14.654], [5.803, 6.361, 14.688], [6.439, 3.174, 12.83], [8.36, 3.143, 12.81], [9.065, 4.768, 11.97], [5.835, 4.735, 11.912], [6.433, 1.592, 15.534], [8.346, 1.592, 15.522], [9.029, 3.184, 14.643], [5.818, 3.184, 14.643], [1.293, 3.194, 18.21], [3.222, 3.226, 18.243], [3.877, 4.776, 17.353], [0.623, 4.782, 17.385], [1.292, 1.625, 20.92], [3.28, 1.605, 20.875], [3.896, 3.181, 20.017], [0.662, 3.194, 19.969], [1.293, 6.357, 18.239], [3.216, 6.32, 18.262], [3.877, 1.588, 17.365], [0.692, 1.587, 17.386], [1.371, 4.751, 20.898], [3.357, 4.756, 20.924], [3.898, -0.002, 20.042], [0.666, -0.001, 20.026], [6.465, 3.187, 18.243], [8.43, 3.209, 18.18], [9.051, 4.781, 17.335], [5.792, 4.81, 17.343], [6.462, 1.59, 20.959], [8.381, 1.594, 20.986], [9.052, 3.173, 20.013], [5.805, 3.165, 20.097], [6.455, 6.359, 18.247], [8.375, 6.338, 18.188], [9.06, 1.584, 17.325], [5.851, 1.555, 17.34], [6.409, 4.773, 20.936], [8.29, 4.773, 20.786], [9.043, 0.012, 20.017], [5.82, 0.015, 20.057]]}, "run_times": ["r²SCAN+rVV10 relaxation of a strained layer in VASP, 2 runs (32 atoms): 784 to 1,520 s each on 16 vCPUs (AMD EPYC, Intel Xeon).", "r²SCAN and HSE06 levels of a strained layer in VASP, 2 runs (32 atoms): 1,352 to 1,447 s each on 16 vCPUs (AMD EPYC, Intel Xeon).", "r²SCAN levels of a strained layer, without and with spin–orbit coupling, in VASP, 2 runs (32 atoms): 595 to 787 s each on 16 vCPUs (Intel Xeon).", "r²SCAN relaxation of the superlattice in VASP (128 atoms): 797 s on 60 vCPUs (AMD EPYC)."]}